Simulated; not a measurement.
{"film": "amorphous In–Hf oxide (In:Hf = 5:1)", "defect": "an oxygen vacancy", "series": "Oxygen vacancies in amorphous In–Hf oxide (In:Hf = 5:1), from site to site", "method": "Plane-wave PAW DFT in our DFT code, at the one k-point (¼, ¼, ¼) and at the film's own fixed lattice. r²SCAN found the structures, with the middle of a smooth cutoff at 330 eV in the searches and then at 540 eV. HSE06, DD-PBE0 and HISS are single points at those structures, at 510 eV. DD-PBE0 has 1/ε∞ = 0.243 of exact exchange, by the film's calculated ε∞, and HISS is a double range-separated hybrid. An even number of electrons was relaxed without spin, and then tested for a lower magnetic state in r²SCAN, but in the hybrids only at saddles with a narrow gap. \"HSE06, relaxed\" is no single point, but has each structure converged again in HSE06. At each charge DFT relaxed starting structures about the site, and for a full shell that stayed there a learned potential proposed more. The lowest form at the site was taken, which needn't be the lowest in the cell. Where hops were searched, it then settled, step by step, into any lower minimum that it reaches with its electrons kept, either over less than 0.2 eV or, if that minimum is no hop away, by a way no higher than its lowest hop. Values are for the settled form unless they say otherwise. A vacancy lies at that O site of the perfect film which is left over when all O are matched to those by the least movement, so it can move while trapped electrons stay on some of the same metals. An ionised one often settles at another site, and its main level then includes that move. Annealing, which wasn't done, would let an ionised one find lower sites and the glass close up further about it, and so raise its levels. Where no other start held two electrons, some moved metals or an O by 1 to 3 Å to make room for them, and how fast such a form arises is unknown. A formation energy has the Fermi level at the conduction edge, counts O from ½O₂ and H from ½H₂ at rest, and has Kumagai and Oba's correction for a charge's images. A level (q/q′) is the Fermi level at which those charges tie. Levels are counted from the same method's conduction edge in the perfect cell, with its atoms at rest, so a negative one is in the gap and a positive one in the band. That edge is at Γ, from a 2×2×2 mesh. Electrons that spread over more than a quarter of the atoms are the band's, and give no value. Atoms' shares and charges, lengths and harmonic wavenumbers are r²SCAN's. A free energy adds the ideal gas and three modes for each atom that comes or goes, and no other change in the film's vibrations or edges. To see whether the glass itself had relaxed, each full shell's form was undone, with any missing O put back in the best of up to 25 holes. A form one hop away wasn't, and may include such a gain. It's the end of one of the lowest few hops, and others may end lower. A metal counts as bonded to O and to H within 2.65 and 2.45 Å for In and 2.75 and 2.45 Å for Hf. A bond to O is broken or made if it passes that by 0.15 Å on both sides. Coordinates are in Å from the O, the vacant site, the H or the middle of two H.", "film's_making": "The film is modelled by 6 cubic and periodic cells of 155 atoms, with no surface and no hydrogen of their own. They're fully oxidised (In at +3, Hf at +4), so no cation dopes them, and they have no carriers. A learned potential cooled each from a melt, at 30 K/ps from 1,900 to 700 K, at no pressure. Its cations began mixed at random, and cells so small can't show whether they would separate. 5 more of this film's cells were dropped for beginning to crystallise. r²SCAN relaxed the cells to zero pressure, though a cube keeps a shear stress, mostly of 1 to 2 GPa, and aged them: it put a vacancy (neutral, and +2) or a proton at each O, or a hydride beside each metal atom, relaxed, undid that and relaxed again, and kept forms that were over 0.04 eV lower with no O–O or metal–metal bond. A wider search can still find lower ones. A sputtered or ALD film isn't made so, and its structure may differ.", "known_errors": "A random sample of defects was repeated, across some tens of amorphous oxides of In or Sn with various other cations. At the same structures, 34 r²SCAN levels differed in VASP by 0.03 eV, and 70 formation energies by 0.05 (root mean squares; 2 and 4% of the gap). From each method's conduction edge, 136 levels lay on average 0.53 eV higher in r²SCAN than in the RPA with G₀W₀'s edge, and 0.38 higher in HSE06 (20 and 14% of G₀W₀'s gap). DD-PBE0's and HISS's differed from the RPA's by 2 and 4% of it (root mean squares), though their gaps are 19 and 23% wider. None of those was a one-electron level, or that of a hydroxyl's own search. The following tests are of the same methods in amorphous In–Ga–Zn oxides, and not in this film. At 34 sites r²SCAN's search was repeated with twice the effort and another seed. Of their 60 forms, 49 kept their energy within 0.05 eV. Seven came out lower, by up to 0.4 eV (about 30% of r²SCAN's gap), and four higher, by up to 0.75. Forms in five compositions were relaxed again in cells eight times as large, in r²SCAN at the lower cutoff and with no new search. Some bare vacancies then gave their electrons to the band, and fell by 0.4 to 1.5 eV (30% of r²SCAN's gap or more), so the small cell can hold forms that a film wouldn't. They were all three neutral ones whose filled level lay within 0.3 eV of the conduction edge, three of 13 from there to 0.7, and seven of nine at +1 within 0.6, but none of 13 deeper forms. With electrons kept at the defect, 39 levels moved by 0.05 eV (root mean square; 4% of that gap), and 81 formation energies by 0.06, but 20 others, in which more than five atoms move over 0.5 Å, by 0.18 (15%). Where the ionised vacancy barely stays at its site, how far it settles depends on the search. ", "lab_check": "Nothing that this method gives for defects in this film has been checked against measurements. Against six measured amorphous oxides with Sn or Mg, HSE06's gaps were on average 31% too narrow, and HISS's and DD-PBE0's 12 and 15% off (root mean squares). What follows is of the same method in oxides of In, Ga and Zn alone. We found no measured thermodynamic level or formation energy of this defect in an amorphous film, so those and their trends with composition are unchecked. In crystalline ZnO, each method makes the vacancy deep, with no stable +1 charge, as is observed. Its filled level's depth there was 32% (1.0 eV) less than its absorption peak's energy in HSE06, which misses our bar of 0.8 eV, and 9 to 11% less in DD-PBE0 and HISS. With no bar set, 53 neutral vacancies' filled levels in amorphous InGaZnO₄ were compared with the mean optical depths of states in two sorts of transistor, which were put down to vacancies only by comparison with DFT. On average HSE06's were 17 and 31% too shallow, DD-PBE0's 36 and 13% too deep, and HISS's within 15%. HSE06's gap of amorphous InGaZnO₄ is 21% under measured ones, and DD-PBE0's and HISS's are 8 to 9% over.", "cell": {"atoms": "In50 Hf10 O95", "side_Å": 12.59, "film's_density_g/cm³": 7.47}, "site": "cell 5, site 74 (In3Hf), an O that was chosen at random, apart from its cell's others", "that_O_in_the_perfect_film": {"its_metals_(and_how_many_O_each_has)": "In at 2.10 Å (6 O), In at 2.16 Å (6 O), Hf at 2.16 Å (6 O), In at 2.32 Å (6 O)", "Bader_charge_e": -1.32, "electron's_potential_energy_over_the_mean_at_O_eV": -0.37, "atoms_within_3.5_Å_xyz": "O 0.00 0.00 0.00; In -1.97 -0.53 -0.46; In 1.24 -1.36 -1.13; Hf 0.66 2.05 0.16; In -0.05 -0.19 2.31; O 2.11 0.46 1.75; O -2.04 -0.68 1.83; O -0.07 1.99 2.05; O -0.90 2.56 -0.95; O -0.69 -2.35 -1.64; O 2.35 1.69 -0.88; O 1.51 -2.57 0.56; O 1.43 -0.09 -2.82; O -2.11 -0.07 -2.70"}, "cell's_gap_eV": {"r²SCAN": 1.55, "HSE06": 2.49, "DD-PBE0": 3.13, "HISS": 3.42, "HSE06, relaxed": 2.54}, "calculated_static_permittivity_in_the_correction": 18.2, "charges": [{"charge": "+2", "starting_structures": "28, of which 3 went to another place or bonding", "has_settled_at_another_O_site": {"its_metals_(and_how_many_O_each_has)": "Hf at 2.05 Å (6 O), In at 2.09 Å (5 O), In at 2.27 Å (7 O), In at 2.51 Å (6 O)", "Bader_charge_e": -1.3, "electron's_potential_energy_over_the_mean_at_O_eV": 0.44}, "from_the_chosen_site_Å": 5.07, "film's_change": {"furthest_move": "O by 2.89 Å", "move_over_0.5_Å": "2 O", "bonds_broken": "2 In–O and 1 Hf–O", "bonds_made": "2 In–O and 1 Hf–O"}, "atoms_within_3.5_Å_xyz": "Hf -0.90 -0.67 1.96; O 1.00 0.18 2.09; In -1.05 -0.50 -2.08; O 2.25 0.58 -0.63; In 2.10 -1.09 0.64; O 0.17 -2.28 1.08; O -0.49 2.29 1.25; In 1.29 2.37 0.20; O -1.81 1.40 -1.50; O -2.60 -0.62 0.90; O -1.39 -2.26 -1.10; O 1.78 -2.34 -1.10; O 0.49 0.18 -3.25", "formation_energy_eV": {"r²SCAN": 2.86, "HSE06": 2.85, "DD-PBE0": 3.45, "HISS": 3.85, "HSE06, relaxed": 2.89}, "of_which_the_images'_correction_in_r²SCAN_eV": 0.31, "formation_energy_at_the_chosen_site,_before_it_settles_eV": {"r²SCAN": 3.49, "HSE06": 3.36, "DD-PBE0": 3.97, "HISS": 4.3, "HSE06, relaxed": 3.4}}, {"charge": "+1", "starting_structures": "5, of which 4 gave electrons to the conduction band", "trapped_electrons": {"of_the_highest_filled_level": "In with 4 O has 35% (and gains 0.59 e)"}, "film's_change": {"furthest_move": "O by 1.08 Å", "move_over_0.5_Å": "10 O", "bonds_broken": "7 In–O and 1 Hf–O", "bonds_made": "7 In–O and 2 Hf–O"}, "trapped_electrons'_Kohn–Sham_level_eV": {"r²SCAN": -0.71, "HSE06": -1.21, "DD-PBE0": -1.83, "HISS": -1.78, "HSE06, relaxed": -1.31}, "formation_energy_eV": {"r²SCAN": 4.37, "HSE06": 4.01, "DD-PBE0": 4.34, "HISS": 4.52, "HSE06, relaxed": 4.02}, "of_which_the_images'_correction_in_r²SCAN_eV": 0.09}, {"charge": "0", "starting_structures": "35, of which 7 gave electrons to the conduction band and 2 trapped their charge elsewhere in the film", "trapped_electrons": {"of_the_highest_filled_level": "In with 3 O has 34% (and gains 1.03 e), In with 6 O has 5% (and gains 0.11 e)", "closest_of_those_metals": "In–In at 3.25 Å, against 3.39 in the perfect film"}, "film's_change": {"furthest_move": "O by 1.14 Å", "move_over_0.5_Å": "9 O", "bonds_broken": "8 In–O", "bonds_made": "7 In–O and 2 Hf–O"}, "atoms_within_3.5_Å_xyz": "In -1.67 -0.42 -0.21; In 1.33 -1.16 -1.22; O 1.99 0.94 -0.63; Hf 0.61 2.22 -0.07; In -0.06 -0.05 2.58; O -0.17 1.99 1.81; O 1.40 -2.44 0.47; O 1.97 0.21 2.08; O -1.98 -0.69 2.00; O -0.98 2.75 -1.11; O -0.48 -2.30 -2.08; O 1.24 -0.03 -3.01; O -3.34 1.05 -0.13", "trapped_electrons'_Kohn–Sham_level_eV": {"r²SCAN": -0.6, "HSE06": -1.09, "DD-PBE0": -1.7, "HISS": -1.55, "HSE06, relaxed": -1.14}, "formation_energy_eV": {"r²SCAN": 4.15, "HSE06": 3.58, "DD-PBE0": 3.61, "HISS": 3.76, "HSE06, relaxed": 3.57}}], "level_(+2/0)_from_the_conduction_edge_eV": {"r²SCAN": 0.65, "HSE06": 0.37, "DD-PBE0": 0.08, "HISS": -0.04, "HSE06, relaxed": 0.34}, "stable_charge_at_the_conduction_edge,_before_any_hop": {"r²SCAN": "+2", "HSE06": "+2", "DD-PBE0": "+2", "HISS": "0", "HSE06, relaxed": "+2"}, "those_methods_agree_on_it": false, "levels_with_every_charge_at_the_chosen_site_eV": {"(+2/0)": {"r²SCAN": 0.33, "HSE06": 0.11, "DD-PBE0": -0.18, "HISS": -0.27, "HSE06, relaxed": 0.08}, "(+2/+1)": {"r²SCAN": 0.88, "HSE06": 0.65, "DD-PBE0": 0.37, "HISS": 0.22, "HSE06, relaxed": 0.63}, "(+1/0)": {"r²SCAN": -0.21, "HSE06": -0.43, "DD-PBE0": -0.72, "HISS": -0.76, "HSE06, relaxed": -0.46}}, "correlation_energy_U_there,_the_second_electron's_level_less_the_first's_eV": {"r²SCAN": -1.09, "HSE06": -1.07, "DD-PBE0": -1.09, "HISS": -0.98, "HSE06, relaxed": -1.09}, "note_on_the_runs": "A run of rough relaxations has up to four, with the time of all and the steps of the longest.", "run_times": ["rough r²SCAN relaxations of a search, in our DFT code, 45 runs (154 to 155 atoms): 86 to 1,651 s each on 4 vCPUs (AMD EPYC, Intel Xeon).", "relaxations with a learned potential, and not DFT, 2 runs (154 atoms): 7 to 9 s each on one shared H100.", "r²SCAN relaxation and single point, in our DFT code, 6 runs (154 to 155 atoms): 239 to 1,189 s each on 8 vCPUs (AMD EPYC, Intel Xeon).", "single points in HSE06, DD-PBE0, HISS, with the search for lower states, in our DFT code, 5 runs (154 to 155 atoms): 42 to 156 s each on one H100.", "HSE06 relaxation and single point, in our DFT code, 5 runs (154 to 155 atoms): 22 to 87 s each on one H100.", "the molecule O₂ in each method, in our DFT code (2 atoms): 53 s on one H200.", "r²SCAN force constants by finite differences, in our DFT code (155 atoms): 201 s on 8 vCPUs (AMD EPYC).", "single points in r²SCAN, HSE06, DD-PBE0, HISS, with the search for lower states, in our DFT code (155 atoms): 121 s on one H100.", "single points in HSE06, with the search for lower states, in our DFT code (155 atoms): 42 s on one H100."]}